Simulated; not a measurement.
{"formula": "Zr2TaAl2", "space_group": "P4/mbm", "property": "Bader charges", "method": {"name": "r²SCAN, with Bader's analysis of the density", "program": "our DFT code", "known_error": "In our tests on over 100 crystals, our DFT code's and VASP's mean charges of an element differed by 0.01 e in the median, and by about 0.3 e at most, in perchlorates, where our DFT code's match a calculation with all the electrons."}, "notes": ["A Bader charge is not an oxidation state: in a salt it's usually smaller, and in an alloy it also counts how the atoms share the space.", "Our own script averages the atoms' charges, and gives any maximum of the density on a bond between two like atoms of a non-metal or metalloid to those atoms.", "Electrons between the atoms, as in an electride, count as an atom's unless the density has a maximum there.", "The values leave out spin–orbit coupling.", "The remaining notes are on the crystal's structure and ground state.", "The magnetic orders were compared without spin–orbit coupling, which is strong on Ta, and can change which is lowest."], "caution": "The crystal's structure or ground state is in some doubt; see the notes after the results.", "structure": {"cell": {"a": 7.228, "c": 3.707}, "sites": [["Zr", "4g", 0.1761, 0.6761, 0], ["Ta", "2b", 0, 0, 0.5], ["Al", "4h", 0.3746, 0.8746, 0.5]], "relaxed_in": "r²SCAN", "starting_structure": "a calculated one from the Alexandria database"}, "values": {"mean_charges_e": {"Zr": 1.16, "Ta": -0.34, "Al": -0.98}, "mean_basin_volumes_Å3": {"Zr": 16.3, "Ta": 24.8, "Al": 19.7}}, "ground_state": {"method": "r²SCAN", "program": "our DFT code", "energy_above_hull_meV_per_atom": 116, "magnetic_order": "antiferromagnetic"}, "notes_on_the_results": {"notes": ["The remaining notes are on the crystal's structure and ground state.", "DFT often gives a metal weak moments that the real one lacks, so this one's may not be real."]}, "run_times": {"this_property": ["Our DFT code, r²SCAN single point with Bader charges (20 atoms, 250 k-points, spin-polarised): 44 s on 16 vCPUs (AMD EPYC)."]}}